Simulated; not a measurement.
{"formula": "Sr4MgFe3O12", "space_group": "Im-3m", "property": "orbital make-up of the electronic states", "method": {"name": "r²SCAN+U (U = 2.5 eV on Fe), with Löwdin's projections of the states", "program": "our DFT code", "known_error": "In our tests on eleven compounds of Cr to Ni, VASP's U, which acts on other orbitals than our DFT code's, gave the d states 1 to 9 points more of the valence edge, in one made the lowest empty state another band's, and moved the d states' centre up by up to 0.4 eV and the anion's p down by up to 0.6 in the five where those were compared, while another choice of orbitals often changes a share by 10 to 60% of itself."}, "notes": ["Our DFT code projects the states on free atoms' orbitals, made orthogonal by Löwdin's method, and our own script averages over energy, so counts and shares are approximate.", "A shell's centre is the mean energy of the middle 80% of its filled states, over all its element's atoms, and its marks are the means around their 10% and 90% points. Its count includes its share of the bonds, so a formally empty shell has one too.", "What a shell has below the lowest energy that is counted, as in the 2s bands of N, O and F, is left out, so its count can be short.", "Energies are from the Fermi level, and states are counted down to −12 eV. A shell may have gaps between its marks, so its centre is a mean and needn't be a level. Weight in a distant band can pull a mark far out, and the centre too.", "The U lowers the filled states of the shell that it acts on and raises the empty ones, so these figures depend on its size.", "Densities of states are of both spins, and are converged to about 5%, except beside narrow peaks and in dips. Those at the Fermi level are averaged over about 0.1 eV, so beside a steep edge they take in its tail.", "The rest of the states lies in shells that aren't named, such as most elements' outer s, or in no orbital, as between the atoms. Most metals' empty p shells aren't projected on, so their neighbours' counts and shares take in part of that weight.", "The empty d shell of Sr is projected on for the shares, and not for the counts.", "The d shell of Sr is wide enough to take in part of the neighbours' states, so its weight at the Fermi level can be too high.", "The remaining notes are on the crystal's structure and ground state.", "r²SCAN+U can choose the wrong magnetic order, or give one to a crystal that really has none."], "caution": "The crystal's structure or ground state is in some doubt; see the notes after the results.", "structure": {"cell": {"a": 7.712}, "sites": [["Sr", "8c", 0.25, 0.25, 0.25], ["Mg", "2a", 0, 0, 0], ["Fe", "6b", 0, 0.5, 0.5], ["O", "12d", 0.25, 0, 0.5], ["O", "12e", 0.2645, 0, 0]], "relaxed_in": "r²SCAN+U (U = 2.5 eV on Fe)", "starting_structure": "a calculated one from the Alexandria database"}, "values": {"filled_shells": {"Fe 3d": {"electrons_per_atom": 5.6, "centre_eV": -5.63, "lower_mark_eV": -6.9, "upper_mark_eV": -2.1}, "O 2p": {"electrons_per_atom": 5.1, "centre_eV": -2.28, "lower_mark_eV": -5.1, "upper_mark_eV": -0.6}}, "states_at_the_fermi_level_per_eV_per_atom": 0.27, "mean_states_per_eV_per_atom_in_ranges_from_the_fermi_level": {"−1.5 to 0 eV": 0.83, "−0.3 to 0 eV": 0.37, "0 to 0.3 eV": 0.16, "0 to 1.5 eV": 0.088}, "shares_at_the_fermi_level_percent": {"O 2p": 91, "Fe 3d": 6, "Sr 4d": 1, "the rest": 2}, "states_at_the_fermi_level_per_eV_per_atom_of_its_element": {"Sr 4d": 0.018, "Fe 3d": 0.1, "O 2p": 0.41}}, "ground_state": {"method": "r²SCAN+U", "program": "our DFT code", "energy_above_hull_meV_per_atom": 25, "magnetic_order": "ferromagnetic"}, "notes_on_the_results": {"notes": ["Within 1.5 eV of the Fermi level the density of states, per eV and atom and averaged over about 0.1 eV, is highest (1.24) at −0.85 eV. It stays above half of that from −2.18 to −0.43 eV, which reaches beyond those 1.5 eV. Within 1.5 eV of the Fermi level it is lowest (0.046) at +1.15 eV.", "The remaining notes are on the crystal's structure and ground state.", "The electrons with a U may settle in several states, and this is the lowest that a search found in this cell.", "The crystal comes out as a metal with its U, which suits insulators: a U favours moments, and an order of charges or orbitals that would open a gap can be missed."]}, "run_times": {"this_property": ["Our DFT code, r²SCAN+U single point with density of states, 2 runs (20 atoms, 7×7×7 k-mesh, 12×12×12 k-mesh for the density of states, spin-polarised): 35 to 43 s each on 16 vCPUs (AMD EPYC).", "Of these, the runs added for the analysis of the shells (methods run: r²SCAN+U) used 9.3 vCPU-minutes.", "Of these, the runs added for the analysis of the Fermi level (methods run: r²SCAN+U) used 11 vCPU-minutes.", "A calculation may also rest on runs that weren't added for it."]}}